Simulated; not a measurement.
{"series": "On fluorinated α-Al₂O₃(0001), with 15.3 F per nm², a reagent hands one H to one Al atom, and leaves with one of the surface's halogen atoms", "what_changes": "the reagent", "about": "These values are gathered from the members' own records, and the series may have further members that aren't given here. A pair of members is compared in the methods that have both. The methods disagree on it if two put it in opposite orders, each by more than any stated margin, and it's otherwise too close to tell if one is within that margin. Signs are counted likewise. A percentage is null where the mean size is within the margin. Agreement between methods doesn't show that they're right.", "quantities": [{"quantity": "the barrier from the lowest earlier minimum on the surface to the saddle, in eV", "methods_and_checks": ["A model of a step in thermal atomic layer etching. Materials and reagents are varied systematically, so this pair needn't be a known or workable etch. A star marks what is bound to the surface. Each gas is the one written molecule, though some would condense or form dimers, as those of Al and Ga do strongly. Plane-wave PAW DFT on slabs in the DFT code, with no zero-point terms. A learned potential proposed the structures, r²SCAN+rVV10 converged them, and any other method is a single point on those. This sort missed our check against the temperatures at which chlorosilanes begin to exchange Cl for F on fluoride powders, which tests only an order. Over 14 cases, the path's highest point over the free reagent in r²SCAN+rVV10 put 16 of 22 like pairs (73%) in the measured order, where the mark was 75% and chance gives 50%. No other reagent or sort of surface was tested. Si(CH₃)₄, which doesn't react, lay above SiCl₄ on 5 of the 5 fluorides that have both values, where the mark was 5 of 6. No single step's measured barrier was found. RPBE has no dispersion term, so can put a state that dispersion binds, as it does a large adsorbed molecule, far too high. The methods' agreement is therefore also counted without it. A search with twice the effort and another seed led DFT to a highest saddle or a product over 0.1 eV lower in 8 of 28 repeated cases (by up to 1.19 eV), and to another sort of outcome in 3. On bare oxides alone, it found a lower one in 4 of 7. "], "members": [{"member": "AlH(CH₃)₂", "note": "F* + AlH(CH₃)₂ → H* + AlF(CH₃)₂. Al goes to a bridging F of the same Al atom. A learned potential found a lower route with no saddle. Its own record lists a doubt.", "r²SCAN+rVV10": 1.64, "HSE06-D3(BJ)": 1.62, "rev-vdW-DF2": 1.65, "RPBE": 1.84, "ωB97M-V": 1.67}, {"member": "SiHCl(CH₃)₂", "note": "F* + SiHCl(CH₃)₂ → H* + SiFCl(CH₃)₂. Si goes to a bridging F of the same Al atom. Its own record lists a doubt.", "r²SCAN+rVV10": 3.0, "HSE06-D3(BJ)": 2.97, "rev-vdW-DF2": 2.97, "RPBE": 3.53, "ωB97M-V": 2.93}], "agreement": {"margin": 0.03, "all methods but RPBE": {"on_each_member's_sign": {"agree": 2, "disagree": 0}, "on_each_pair's_order": {"agree": 1, "disagree": 0}}, "all methods": {"on_each_member's_sign": {"agree": 2, "disagree": 0}, "on_each_pair's_order": {"agree": 1, "disagree": 0}}, "HSE06-D3(BJ) against r²SCAN+rVV10": {"on_each_member's_sign": {"agree": 2, "disagree": 0}, "on_each_pair's_order": {"agree": 1, "disagree": 0}, "mean_difference": -0.025, "mean_absolute_difference_as_percent_of_the_mean_size": 1.1, "mean_absolute_difference_in_changes_between_members_as_percent_of_their_mean_size": 0.7}, "rev-vdW-DF2 against r²SCAN+rVV10": {"on_each_member's_sign": {"agree": 2, "disagree": 0}, "on_each_pair's_order": {"agree": 1, "disagree": 0}, "mean_difference": -0.01, "mean_absolute_difference_as_percent_of_the_mean_size": 0.9, "mean_absolute_difference_in_changes_between_members_as_percent_of_their_mean_size": 2.9}, "ωB97M-V against r²SCAN+rVV10": {"on_each_member's_sign": {"agree": 2, "disagree": 0}, "on_each_pair's_order": {"agree": 1, "disagree": 0}, "mean_difference": -0.02, "mean_absolute_difference_as_percent_of_the_mean_size": 2.2, "mean_absolute_difference_in_changes_between_members_as_percent_of_their_mean_size": 7.4}, "RPBE against r²SCAN+rVV10": {"on_each_member's_sign": {"agree": 2, "disagree": 0}, "on_each_pair's_order": {"agree": 1, "disagree": 0}, "mean_difference": 0.365, "mean_absolute_difference_as_percent_of_the_mean_size": 15.7, "mean_absolute_difference_in_changes_between_members_as_percent_of_their_mean_size": 24.3}}}, {"quantity": "the largest rise on the whole way from the reactants to the products, any desorption included, in eV", "methods_and_checks": ["A model of a step in thermal atomic layer etching. Materials and reagents are varied systematically, so this pair needn't be a known or workable etch. A star marks what is bound to the surface. Each gas is the one written molecule, though some would condense or form dimers, as those of Al and Ga do strongly. Plane-wave PAW DFT on slabs in the DFT code, with no zero-point terms. A learned potential proposed the structures, r²SCAN+rVV10 converged them, and any other method is a single point on those. This sort missed our check against the temperatures at which chlorosilanes begin to exchange Cl for F on fluoride powders, which tests only an order. Over 14 cases, the path's highest point over the free reagent in r²SCAN+rVV10 put 16 of 22 like pairs (73%) in the measured order, where the mark was 75% and chance gives 50%. No other reagent or sort of surface was tested. Si(CH₃)₄, which doesn't react, lay above SiCl₄ on 5 of the 5 fluorides that have both values, where the mark was 5 of 6. No single step's measured barrier was found. RPBE has no dispersion term, so can put a state that dispersion binds, as it does a large adsorbed molecule, far too high. The methods' agreement is therefore also counted without it. A search with twice the effort and another seed led DFT to a highest saddle or a product over 0.1 eV lower in 8 of 28 repeated cases (by up to 1.19 eV), and to another sort of outcome in 3. On bare oxides alone, it found a lower one in 4 of 7. "], "members": [{"member": "AlH(CH₃)₂", "note": "F* + AlH(CH₃)₂ → H* + AlF(CH₃)₂. Al goes to a bridging F of the same Al atom. A learned potential found a lower route with no saddle. Its own record lists a doubt.", "r²SCAN+rVV10": 1.64, "HSE06-D3(BJ)": 1.62, "rev-vdW-DF2": 1.65, "RPBE": 2.07, "ωB97M-V": 1.67}, {"member": "SiHCl(CH₃)₂", "note": "F* + SiHCl(CH₃)₂ → H* + SiFCl(CH₃)₂. Si goes to a bridging F of the same Al atom. Its own record lists a doubt.", "r²SCAN+rVV10": 3.0, "HSE06-D3(BJ)": 2.97, "rev-vdW-DF2": 2.97, "RPBE": 3.7, "ωB97M-V": 2.93}], "agreement": {"margin": 0.03, "all methods but RPBE": {"on_each_member's_sign": {"agree": 2, "disagree": 0}, "on_each_pair's_order": {"agree": 1, "disagree": 0}}, "all methods": {"on_each_member's_sign": {"agree": 2, "disagree": 0}, "on_each_pair's_order": {"agree": 1, "disagree": 0}}, "HSE06-D3(BJ) against r²SCAN+rVV10": {"on_each_member's_sign": {"agree": 2, "disagree": 0}, "on_each_pair's_order": {"agree": 1, "disagree": 0}, "mean_difference": -0.025, "mean_absolute_difference_as_percent_of_the_mean_size": 1.1, "mean_absolute_difference_in_changes_between_members_as_percent_of_their_mean_size": 0.7}, "rev-vdW-DF2 against r²SCAN+rVV10": {"on_each_member's_sign": {"agree": 2, "disagree": 0}, "on_each_pair's_order": {"agree": 1, "disagree": 0}, "mean_difference": -0.01, "mean_absolute_difference_as_percent_of_the_mean_size": 0.9, "mean_absolute_difference_in_changes_between_members_as_percent_of_their_mean_size": 2.9}, "ωB97M-V against r²SCAN+rVV10": {"on_each_member's_sign": {"agree": 2, "disagree": 0}, "on_each_pair's_order": {"agree": 1, "disagree": 0}, "mean_difference": -0.02, "mean_absolute_difference_as_percent_of_the_mean_size": 2.2, "mean_absolute_difference_in_changes_between_members_as_percent_of_their_mean_size": 7.4}, "RPBE against r²SCAN+rVV10": {"on_each_member's_sign": {"agree": 2, "disagree": 0}, "on_each_pair's_order": {"agree": 1, "disagree": 0}, "mean_difference": 0.565, "mean_absolute_difference_as_percent_of_the_mean_size": 24.4, "mean_absolute_difference_in_changes_between_members_as_percent_of_their_mean_size": 19.9}}}, {"quantity": "the saddle's energy from the gas, in eV", "methods_and_checks": ["A model of a step in thermal atomic layer etching. Materials and reagents are varied systematically, so this pair needn't be a known or workable etch. A star marks what is bound to the surface. Each gas is the one written molecule, though some would condense or form dimers, as those of Al and Ga do strongly. Plane-wave PAW DFT on slabs in the DFT code, with no zero-point terms. A learned potential proposed the structures, r²SCAN+rVV10 converged them, and any other method is a single point on those. This sort missed our check against the temperatures at which chlorosilanes begin to exchange Cl for F on fluoride powders, which tests only an order. Over 14 cases, the path's highest point over the free reagent in r²SCAN+rVV10 put 16 of 22 like pairs (73%) in the measured order, where the mark was 75% and chance gives 50%. No other reagent or sort of surface was tested. Si(CH₃)₄, which doesn't react, lay above SiCl₄ on 5 of the 5 fluorides that have both values, where the mark was 5 of 6. No single step's measured barrier was found. RPBE has no dispersion term, so can put a state that dispersion binds, as it does a large adsorbed molecule, far too high. The methods' agreement is therefore also counted without it. A search with twice the effort and another seed led DFT to a highest saddle or a product over 0.1 eV lower in 8 of 28 repeated cases (by up to 1.19 eV), and to another sort of outcome in 3. On bare oxides alone, it found a lower one in 4 of 7. "], "members": [{"member": "AlH(CH₃)₂", "note": "F* + AlH(CH₃)₂ → H* + AlF(CH₃)₂. Al goes to a bridging F of the same Al atom. A learned potential found a lower route with no saddle. Its own record lists a doubt.", "r²SCAN+rVV10": 1.25, "HSE06-D3(BJ)": 1.16, "rev-vdW-DF2": 1.33, "RPBE": 2.07, "ωB97M-V": 1.26}, {"member": "SiHCl(CH₃)₂", "note": "F* + SiHCl(CH₃)₂ → H* + SiFCl(CH₃)₂. Si goes to a bridging F of the same Al atom. Its own record lists a doubt.", "r²SCAN+rVV10": 2.71, "HSE06-D3(BJ)": 2.58, "rev-vdW-DF2": 2.72, "RPBE": 3.7, "ωB97M-V": 2.61}], "agreement": {"margin": 0.03, "all methods but RPBE": {"on_each_member's_sign": {"agree": 2, "disagree": 0}, "on_each_pair's_order": {"agree": 1, "disagree": 0}}, "all methods": {"on_each_member's_sign": {"agree": 2, "disagree": 0}, "on_each_pair's_order": {"agree": 1, "disagree": 0}}, "HSE06-D3(BJ) against r²SCAN+rVV10": {"on_each_member's_sign": {"agree": 2, "disagree": 0}, "on_each_pair's_order": {"agree": 1, "disagree": 0}, "mean_difference": -0.11, "mean_absolute_difference_as_percent_of_the_mean_size": 5.6, "mean_absolute_difference_in_changes_between_members_as_percent_of_their_mean_size": 2.7}, "rev-vdW-DF2 against r²SCAN+rVV10": {"on_each_member's_sign": {"agree": 2, "disagree": 0}, "on_each_pair's_order": {"agree": 1, "disagree": 0}, "mean_difference": 0.045, "mean_absolute_difference_as_percent_of_the_mean_size": 2.3, "mean_absolute_difference_in_changes_between_members_as_percent_of_their_mean_size": 4.8}, "ωB97M-V against r²SCAN+rVV10": {"on_each_member's_sign": {"agree": 2, "disagree": 0}, "on_each_pair's_order": {"agree": 1, "disagree": 0}, "mean_difference": -0.045, "mean_absolute_difference_as_percent_of_the_mean_size": 2.8, "mean_absolute_difference_in_changes_between_members_as_percent_of_their_mean_size": 7.5}, "RPBE against r²SCAN+rVV10": {"on_each_member's_sign": {"agree": 2, "disagree": 0}, "on_each_pair's_order": {"agree": 1, "disagree": 0}, "mean_difference": 0.905, "mean_absolute_difference_as_percent_of_the_mean_size": 45.7, "mean_absolute_difference_in_changes_between_members_as_percent_of_their_mean_size": 11.6}}}, {"quantity": "the adsorption energy, in eV", "methods_and_checks": ["A model of a step in thermal atomic layer etching. Materials and reagents are varied systematically, so this pair needn't be a known or workable etch. A star marks what is bound to the surface. Each gas is the one written molecule, though some would condense or form dimers, as those of Al and Ga do strongly. Plane-wave PAW DFT on slabs in the DFT code, with no zero-point terms. A learned potential proposed the structures, r²SCAN+rVV10 converged them, and any other method is a single point on those. This sort missed our check against the temperatures at which chlorosilanes begin to exchange Cl for F on fluoride powders, which tests only an order. Over 14 cases, the path's highest point over the free reagent in r²SCAN+rVV10 put 16 of 22 like pairs (73%) in the measured order, where the mark was 75% and chance gives 50%. No other reagent or sort of surface was tested. Si(CH₃)₄, which doesn't react, lay above SiCl₄ on 5 of the 5 fluorides that have both values, where the mark was 5 of 6. No single step's measured barrier was found. RPBE has no dispersion term, so can put a state that dispersion binds, as it does a large adsorbed molecule, far too high. The methods' agreement is therefore also counted without it. A search with twice the effort and another seed led DFT to a highest saddle or a product over 0.1 eV lower in 8 of 28 repeated cases (by up to 1.19 eV), and to another sort of outcome in 3. On bare oxides alone, it found a lower one in 4 of 7. "], "members": [{"member": "AlH(CH₃)₂", "note": "F* + AlH(CH₃)₂ → H* + AlF(CH₃)₂. Its own record lists a doubt.", "r²SCAN+rVV10": -0.39, "HSE06-D3(BJ)": -0.46, "rev-vdW-DF2": -0.32, "RPBE": 0.23, "ωB97M-V": -0.41}, {"member": "SiHCl(CH₃)₂", "note": "F* + SiHCl(CH₃)₂ → H* + SiFCl(CH₃)₂. Its own record lists a doubt.", "r²SCAN+rVV10": -0.29, "HSE06-D3(BJ)": -0.38, "rev-vdW-DF2": -0.25, "RPBE": 0.17, "ωB97M-V": -0.32}], "agreement": {"margin": 0.03, "all methods but RPBE": {"on_each_member's_sign": {"agree": 2, "disagree": 0}, "on_each_pair's_order": {"agree": 1, "disagree": 0}}, "all methods": {"on_each_member's_sign": {"agree": 0, "disagree": 2}, "on_each_pair's_order": {"agree": 0, "disagree": 1}}, "HSE06-D3(BJ) against r²SCAN+rVV10": {"on_each_member's_sign": {"agree": 2, "disagree": 0}, "on_each_pair's_order": {"agree": 1, "disagree": 0}, "mean_difference": -0.08, "mean_absolute_difference_as_percent_of_the_mean_size": 23.5, "mean_absolute_difference_in_changes_between_members_as_percent_of_their_mean_size": 20.0}, "rev-vdW-DF2 against r²SCAN+rVV10": {"on_each_member's_sign": {"agree": 2, "disagree": 0}, "on_each_pair's_order": {"agree": 1, "disagree": 0}, "mean_difference": 0.055, "mean_absolute_difference_as_percent_of_the_mean_size": 16.2, "mean_absolute_difference_in_changes_between_members_as_percent_of_their_mean_size": 30.0}, "ωB97M-V against r²SCAN+rVV10": {"on_each_member's_sign": {"agree": 2, "disagree": 0}, "on_each_pair's_order": {"agree": 1, "disagree": 0}, "mean_difference": -0.025, "mean_absolute_difference_as_percent_of_the_mean_size": 7.4, "mean_absolute_difference_in_changes_between_members_as_percent_of_their_mean_size": 10.0}, "RPBE against r²SCAN+rVV10": {"on_each_member's_sign": {"agree": 0, "disagree": 2}, "on_each_pair's_order": {"agree": 0, "disagree": 1}, "mean_difference": 0.54, "mean_absolute_difference_as_percent_of_the_mean_size": 158.8, "mean_absolute_difference_in_changes_between_members_as_percent_of_their_mean_size": 160.0}}}, {"quantity": "the reaction energy, in eV", "methods_and_checks": ["A model of a step in thermal atomic layer etching. Materials and reagents are varied systematically, so this pair needn't be a known or workable etch. A star marks what is bound to the surface. Each gas is the one written molecule, though some would condense or form dimers, as those of Al and Ga do strongly. Plane-wave PAW DFT on slabs in the DFT code, with no zero-point terms. A learned potential proposed the structures, r²SCAN+rVV10 converged them, and any other method is a single point on those. This sort missed our check against the temperatures at which chlorosilanes begin to exchange Cl for F on fluoride powders, which tests only an order. Over 14 cases, the path's highest point over the free reagent in r²SCAN+rVV10 put 16 of 22 like pairs (73%) in the measured order, where the mark was 75% and chance gives 50%. No other reagent or sort of surface was tested. Si(CH₃)₄, which doesn't react, lay above SiCl₄ on 5 of the 5 fluorides that have both values, where the mark was 5 of 6. No single step's measured barrier was found. RPBE has no dispersion term, so can put a state that dispersion binds, as it does a large adsorbed molecule, far too high. The methods' agreement is therefore also counted without it. A search with twice the effort and another seed led DFT to a highest saddle or a product over 0.1 eV lower in 8 of 28 repeated cases (by up to 1.19 eV), and to another sort of outcome in 3. On bare oxides alone, it found a lower one in 4 of 7. "], "members": [{"member": "AlH(CH₃)₂", "note": "F* + AlH(CH₃)₂ → H* + AlF(CH₃)₂. Its own record lists a doubt.", "r²SCAN+rVV10": 0.25, "HSE06-D3(BJ)": 0.14, "rev-vdW-DF2": 0.1, "RPBE": -0.09, "ωB97M-V": 0.24}, {"member": "SiHCl(CH₃)₂", "note": "F* + SiHCl(CH₃)₂ → H* + SiFCl(CH₃)₂. Its own record lists a doubt.", "r²SCAN+rVV10": 0.74, "HSE06-D3(BJ)": 0.65, "rev-vdW-DF2": 0.62, "RPBE": 0.46, "ωB97M-V": 0.72}], "agreement": {"margin": 0.03, "all methods but RPBE": {"on_each_member's_sign": {"agree": 2, "disagree": 0}, "on_each_pair's_order": {"agree": 1, "disagree": 0}}, "all methods": {"on_each_member's_sign": {"agree": 1, "disagree": 1}, "on_each_pair's_order": {"agree": 1, "disagree": 0}}, "HSE06-D3(BJ) against r²SCAN+rVV10": {"on_each_member's_sign": {"agree": 2, "disagree": 0}, "on_each_pair's_order": {"agree": 1, "disagree": 0}, "mean_difference": -0.1, "mean_absolute_difference_as_percent_of_the_mean_size": 20.2, "mean_absolute_difference_in_changes_between_members_as_percent_of_their_mean_size": 4.1}, "rev-vdW-DF2 against r²SCAN+rVV10": {"on_each_member's_sign": {"agree": 2, "disagree": 0}, "on_each_pair's_order": {"agree": 1, "disagree": 0}, "mean_difference": -0.135, "mean_absolute_difference_as_percent_of_the_mean_size": 27.3, "mean_absolute_difference_in_changes_between_members_as_percent_of_their_mean_size": 6.1}, "ωB97M-V against r²SCAN+rVV10": {"on_each_member's_sign": {"agree": 2, "disagree": 0}, "on_each_pair's_order": {"agree": 1, "disagree": 0}, "mean_difference": -0.015, "mean_absolute_difference_as_percent_of_the_mean_size": 3.0, "mean_absolute_difference_in_changes_between_members_as_percent_of_their_mean_size": 2.0}, "RPBE against r²SCAN+rVV10": {"on_each_member's_sign": {"agree": 1, "disagree": 1}, "on_each_pair's_order": {"agree": 1, "disagree": 0}, "mean_difference": -0.31, "mean_absolute_difference_as_percent_of_the_mean_size": 62.6, "mean_absolute_difference_in_changes_between_members_as_percent_of_their_mean_size": 12.2}}}]}